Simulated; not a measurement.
{"formula": "GdScGe2O7", "space_group": "C2", "property": "relaxed structure and formation energy", "method": {"name": "r²SCAN", "program": "dft", "known_error": "On oxides and halides in our tests, it missed measured formation enthalpies by 0.07 eV per atom and volumes by 1% on average. Its competing phases and elements may have used any of our builds. Put on one zero, their energies agreed within 0.13 meV per atom in nine of ten, but about one magnetic run in fifty ended in another state."}, "notes": ["A learned potential took the relaxation's first steps, and DFT finished it. No distortion of lower symmetry was looked for, except any that an order of spins or orbitals brings, so the crystal may be unstable against one.", "The hull is built from a list of measured and predicted phases of these elements, in the same method. Most of those were relaxed by a learned potential and then loosely by DFT, which in a few left the potential's cell as it was.", "In our tests the cohesive energies of 22 transition metals missed by 0.4 eV per atom on average, and a compound carries its elements' errors in proportion.", "A label such as O1 counts that element's sites, in the structure's order.", "Our list of phases has no other structure of this formula, so none was compared.", "The gap in r²SCAN is typically 20 to 30% too narrow, by our tests.", "r²SCAN can choose the wrong magnetic order, or give one to a crystal that really has none."], "caution": "Some of these results are doubtful; see the notes after them.", "values": {"formation_energy_eV_per_atom": -2.774, "energy_above_hull_meV_per_atom": 3, "cohesive_energy_eV_per_atom": 6.02, "band_gap_eV": 4.63, "gap_is_direct": true, "least_direct_gap_eV": 4.63, "density_g_per_cm3": 5.24, "volume_Å3_per_atom": 13.25, "magnetic_order": "ferromagnetic", "kind_of_order_is_decided_in_this_method": false, "net_moment_μB_per_formula_unit": 7.0, "dimensions_of_bonding": 3, "is_polar": true, "nearest_neighbours_Å": {"Ge–O": 1.74, "Sc–O": 2.08, "Gd–O": 2.25}, "neighbours": {"Gd": "8 O (6 at 2.25 to 2.48 and 2 at 3.14 Å)", "Sc": "6 O (2 at 2.08, 2 at 2.10 and 2 at 2.17 Å) [ScO₆ octahedron, angles 78 to 110°]", "Ge": "4 O (1 at 1.74, 2 at 1.75 and 1 at 1.78 Å) [GeO₄ tetrahedron, angles 97 to 115°]", "O1": "2 Ge at 1.78 Å (143° apart) and 2 Gd at 3.14 Å", "O2, O3 and O4": "1 Ge at 1.74 to 1.75 Å, 1 Sc at 2.08 to 2.17 Å and 1 Gd at 2.25 to 2.48 Å"}, "shortest_distances_of_other_pairs_Å": {"Ge–Ge": 3.38, "Sc–Ge": 3.43, "Gd–Ge": 3.44, "Gd–Sc": 3.49}, "lowest_mixture_of_other_formulas": [{"formula": "Gd2Ge2O7", "space_group": "P4_12_12", "share_of_atoms": 0.5, "formation_energy_eV_per_atom": -2.782, "structure_is_from": "OQMD"}, {"formula": "Sc2Ge2O7", "space_group": "Fd-3m", "share_of_atoms": 0.5, "formation_energy_eV_per_atom": -2.771, "structure_is_from": "the Materials Project"}], "energy_above_that_mixture_meV_per_atom": 3}, "structure": {"cell": {"a": 6.894, "b": 8.835, "c": 4.876, "beta": 101.05}, "sites": [["Gd", "2a", 0, 0, 0], ["Sc", "2a", 0, 0.6048, 0], ["Ge", "4c", 0.2267, 0.2877, 0.4167], ["O", "2b", 0, 0.2246, 0.5], ["O", "4c", 0.1056, 0.7955, 0.2681], ["O", "4c", 0.2095, 0.454, 0.2203], ["O", "4c", 0.2336, 0.6333, 0.7908]], "relaxed_in": "r²SCAN", "before_relaxation": {"source": "a calculated one from the Alexandria database", "space_group": "C2", "cell": {"a": 6.934, "b": 8.963, "c": 4.931, "beta": 101.34}, "sites": [["Gd", "2a", 0, 0, 0], ["Sc", "2a", 0, 0.6075, 0], ["Ge", "4c", 0.226, 0.2908, 0.4136], ["O", "2b", 0, 0.2272, 0.5], ["O", "4c", 0.1044, 0.7979, 0.2697], ["O", "4c", 0.2093, 0.457, 0.2183], ["O", "4c", 0.2359, 0.6366, 0.795]]}}, "notes_on_the_results": {"notes": ["The lowest orders that were compared lie within 1 meV per magnetic atom of each other, so in this method the crystal would order only below about 10 K, if at all, unless other pairs of spins couple more strongly.", "Through its 8 O, Gd shares edges with 3 Sc and 2 Ge, and corners with 2 Gd and 6 Ge. Through its 6 O, Sc shares edges with 3 Gd, and corners with 6 Ge. Through its 4 O, Ge shares an edge with 1 Gd, and corners with 3 Gd, 3 Sc and 1 Ge (Ge–O–Ge 143°).", "The formation energy is relative to ferromagnetic hcp Gd, hcp Sc (ferromagnetic in r²SCAN, unlike the real metal; the moments lower that metal by about 40 meV per Sc atom), diamond Ge and O₂ molecules.", "The Gd₂Ge₂O₇ in the mixture lies 8 meV per atom below a measured form, which is in space group P1 (COD 1528084).", "The relaxed crystal is itself among the listed phases, one from Alexandria.", "The magnetic order is undecided, since the lowest states are too close to rank with confidence.", "The gap depends on the order: in r²SCAN and on the same k-points, another state, with opposed spins and no net moment, has a gap that is 0.06 eV wider.", "The band gap is direct, at Γ. Both edges of the gap belong to the majority spin."]}, "run_times": {"relaxation_and_ground_state": ["The learned potential PET-OMat, first guess at the structure, which DFT may not use (11 atoms): 8 s on 4 vCPUs (AMD EPYC).", "r²SCAN single point, 9 runs (spin-polarised): from 11 s (11 atoms, 75 k-points, light settings) to 30 s (22 atoms, 36 k-points, light settings) on 4 vCPUs, summing to 2.6 min.", "r²SCAN single point, 4 runs (spin-polarised): from 16 s (22 atoms, 144 k-points) to 19 s (22 atoms, 40 k-points, light settings) on 16 vCPUs, summing to 70 s.", "r²SCAN relaxation (11 atoms, 75 k-points, spin-polarised, 5 steps): 10 s on 16 vCPUs (Intel Xeon).", "r²SCAN single point with band energies, 2 runs (11 atoms, 288 k-points, spin-polarised): 22 s (bands at 5 k-points) and 30 s (bands at 131 k-points) on 16 vCPUs (Intel Xeon).", "Together these used 46 vCPU-minutes."]}}